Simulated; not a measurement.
{"formula": "Eu2(CN2)Cl2", "space_group": "C2/m", "property": "magnetic ground state among collinear orders", "method": {"name": "r²SCAN", "program": "dft", "known_error": "On compounds whose moments are Eu's in our tests, it told rightly whether a magnet has a net moment or is an antiferromagnet in 40 of 65, gave a net moment to 25 of the 51 antiferromagnets, and gave moments to all 6 that have no magnetic order. Its competing phases and elements may have used one too. Put on one zero, their energies agreed within 0.13 meV per atom in nine of ten, but about one magnetic run in fifty ended in another state."}, "notes": ["The moments are spins alone, and a site's is that within a sphere whose radius is about 0.4 of its atom's shortest bond.", "r²SCAN can make the volume of a compound of divalent Eu 5% too small.", "r²SCAN puts europium's filled 4f states too high, so the real gap may be much wider than r²SCAN's."], "caution": "Some of these results are doubtful; see the notes after them.", "structure": {"cell": {"a": 9.626, "b": 4.192, "c": 7.188, "beta": 98.31}, "sites": [["Eu", "4i", 0.3185, 0, 0.23], ["C", "2a", 0, 0, 0], ["N", "4i", 0.1158, 0, 0.9466], ["Cl", "4i", 0.3714, 0, 0.6501]], "relaxed_in": "r²SCAN", "starting_structure": "a measured one from the Crystallography Open Database"}, "values": {"magnetic_order": "ferromagnetic", "kind_of_order_is_decided_in_this_method": true, "net_moment_μB_per_formula_unit": 14.0, "magnetisation_T": 1.14, "site_moments_μB": {"Eu": 6.78}, "list_of_orders": [{"order": "parallel spins", "energy_meV_per_magnetic_atom": 0}, {"order": "spins opposed in none of the Eu–Eu pairs at 3.98 Å, all at 4.76 Å and all at 4.83 Å", "energy_meV_per_magnetic_atom": 0.9}, {"order": "spins opposed in 1/4 of the Eu–Eu pairs at 3.98 Å, 1/4 at 4.76 Å and half at 4.83 Å", "energy_meV_per_magnetic_atom": 3.7}, {"order": "spins opposed in none of the Eu–Eu pairs at 3.98 Å, none at 4.76 Å and all at 4.83 Å", "energy_meV_per_magnetic_atom": 3.8}, {"order": "spins opposed in all of the Eu–Eu pairs at 3.98 Å, none at 4.76 Å and none at 4.83 Å", "energy_meV_per_magnetic_atom": 4.1}]}, "ground_state": {"method": "r²SCAN", "program": "dft", "energy_above_hull_meV_per_atom": 0}, "notes_on_the_results": {"notes": ["By their coarse meshes of k-points, the list's energies can be several meV off.", "This is the lowest state found from 13 collinear starts. The list's distances and energies, per Eu, are from rougher runs with fewer k-points, on the structure relaxed from parallel spins. With the full k-points, and relaxed only where that promised a gain, the best other state lies 0.9 meV per Eu higher. The list leaves out further states, from +4.1 up."]}}